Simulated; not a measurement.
{"formula": "CuScSe2", "space_group": "C2/m", "property": "lattice thermal conductivity", "of": {"temperature_K": 600}, "method": {"name": "the phonons' Boltzmann equation with three-phonon, four-phonon and isotope scattering, and wave-like tunnelling between branches, on forces from r²SCAN", "program": "The DFT code, phono3py 4.13 and FourPhonon 1.3, with our own scripts for the force constants", "known_error": "In our tests near 300 K, some in PBEsol, crystals that were too anharmonic for this method or had imaginary modes came out at 0.3 to 4 times the measured value."}, "notes": ["The crystal is taken as perfectly ordered, and any mixing of its elements on one kind of site, as in a solid solution, would usually lower the conductivity, and greatly if their masses differ widely.", "An element's sites are numbered in the order in which the structure lists them.", "Wavevectors q are in the reciprocal axes of the conventional cell.", "The remaining notes are on the crystal's structure and ground state.", "r²SCAN puts Cu's and Ag's filled d levels too high, so such a compound's gap is typically 0.6 to 1.1 eV too narrow, and can close."], "caution": "Some of these results are doubtful; see the notes after them.", "structure": {"cell": {"a": 14.279, "b": 3.897, "c": 6.72, "beta": 117.37}, "sites": [["Cu", "4i", 0.061, 0, 0.3972], ["Sc", "4i", 0.2572, 0, 0.2658], ["Se", "4i", 0.1302, 0, 0.8047], ["Se", "4i", 0.3734, 0, 0.7131]], "relaxed_in": "r²SCAN", "starting_structure": "a calculated one from the Materials Project"}, "values": {"conductivity_W_per_m_K": null}, "ground_state": {"method": "r²SCAN", "program": "dft", "energy_above_hull_meV_per_atom": 0, "magnetic_order": "none"}, "notes_on_the_results": {"notes": ["The conductivity isn't settled, since in displacements as large as thermal motion's at 600 K the cubic forces are 31.8% of the harmonic ones, and we trust force constants of the lattice at rest only up to 30%. Its phonons' widths are on average 7.5% of their frequencies. The fitted force constants give no imaginary phonon.", "The solution itself came to 1.51 W/(m K), as a mean over directions. That and the figures below may be far off, and count as no values. In our tests, crystals that were too anharmonic mostly came out at 0.4 to 0.9 times their measured conductivities, but CuI at 4 times. The force constants were fitted to the forces in 178 randomly displaced supercells, with Born charges found by perturbation theory with r²SCAN.", "By direction, the solution came to 1.36 W/(m K) along a, 1.91 along b and 1.38 along c, and its principal values are 1.15, 1.45 and 1.91. The lowest lies 29° from the normal to b and c.", "The heat capacity is 1.97 MJ/(m³ K). In displacements as large as classical thermal motion's, the cubic forces are 32% of the harmonic ones. The strongest bonds set that figure, which says little of a loosely held atom. Over all the modes, most of which carry little heat, the phonons' widths are on average 7.5% of their frequencies. Four-phonon collisions make 19% of the scattering of those that carry the heat.", "Half of the heat is carried by phonons below 38 cm⁻¹, and nine tenths below 123, in a spectrum that reaches 296. Half is carried by free paths of over 18 nm, in modes that hold 0.57% of the heat capacity. Half is carried by phonons that are faster than 2.3 km/s, and half by those that live longer than 6.9 ps. These medians follow whichever modes still carry the heat, so more scattering can raise them.", "By frequency, in steps of 25 cm⁻¹ from zero, the shares of the heat are 28, 37, 19, 4, 2, 1, 1, 1 and 2%, with 5% above 225. By branch, counted from the lowest at each wavevector, the first 6 carry 36, 26, 24, 1, 1 and 0%, and the other 18 together 13%.", "These are the 8 modes with the largest shares of the heat on this mesh of 1,350 wavevectors, each with its number of equivalent wavevectors, its frequency, speed and lifetime, and their joint share: branch 1 at q = (0, 1/15, 0), ×2, 12 cm⁻¹, 2.2 km/s, 140 ps, 3.8%; branch 3 at q = (1/5, 0, 0), ×2, 24 cm⁻¹, 4.5 km/s, 29 ps, 2.9%; branch 1 at q = (1/5, 0, 0), ×2, 12 cm⁻¹, 2.2 km/s, 110 ps, 2.8%; branch 1 at q = (0, 0, 1/9), ×2, 15 cm⁻¹, 2.4 km/s, 75 ps, 2.3%; branch 3 at q = (1/5, 0, −1/9), ×2, 25 cm⁻¹, 4.1 km/s, 22 ps, 2.1%; branch 3 at q = (1/5, 1/15, 0), ×4, 34 cm⁻¹, 4.3 km/s, 12 ps, 2.1%; branch 3 at q = (0, 1/15, 1/9), ×4, 36 cm⁻¹, 4.1 km/s, 13 ps, 2.0%; branch 3 at q = (0, 1/15, 0), ×2, 28 cm⁻¹, 4.7 km/s, 15 ps, 1.9%. The modes nearest Γ also stand for the longer waves that the mesh misses, so their shares, and those of the lowest frequencies, depend on the mesh. The four-phonon rates are sampled at random, so the lifetime and share of a mode that is scattered mostly that way can be far off.", "It would be 21% higher without four-phonon scattering, the same with one isotope of each element, and 1% lower by relaxation times, which treat every collision as resisting the flow. Tunnelling between modes gives 16% of it, or 0.25 W/(m K), which is left out of the shares of the heat above. Our own correction for the longest sound waves, which phono3py's mesh samples poorly, gives 12% of the conductivity. In grains of 100 nm, whose walls scatter every phonon, it is 1.17 W/(m K), or 77% as much. That includes 0.25 W/(m K) of tunnelling, which was calculated again with the walls' scattering added to the modes' widths. Of the heat in those grains, tunnelling aside, half is carried below 47 cm⁻¹ and nine tenths below 189, and the lowest three branches carry 80%. With tunnelling, the conductivity within such a grain is 1.01 W/(m K) along a, 1.53 along b and 1.09 along c. Tunnelling isn't calculated again for the mean values without four-phonon scattering and with one isotope of each element, but is held at 0.25 W/(m K).", "By the fitted force constants, the lowest optical mode at Γ is 72 cm⁻¹, moving the atoms mostly along b, with 58% of its kinetic energy on Cu and 37% on Se (26% on Se2 and 11% on Se1); and the lowest mode of the waves that double the cell, at the zone-boundary point q = (1, 0, 0), is 38 cm⁻¹, moving the atoms mostly along b, with 54% of its kinetic energy on Se (29% on Se2 and 25% on Se1), 29% on Cu and 17% on Sc. Under 40 cm⁻¹ the fit can be off by tens of cm⁻¹, and can hide a weak instability. A mode can be low because its atoms are heavy, so these shares needn't show which atom is held most loosely.", "At 600 K its phonons are strongly damped. Heat then also shifts their frequencies, which is left out, and can change the value by a third or more.", "A separate calculation of its harmonic spectrum, by frozen waves, found no imaginary mode at its own wavevectors."]}, "run_times": {"this_property": ["Drawing of randomly displaced supercells: 2 s on 4 vCPUs (AMD EPYC).", "r²SCAN single point, 100 runs: from 12 s to 27 s (both of those: 40 atoms, 10 k-points) on 16 vCPUs, summing to 25 min.", "r²SCAN single point, 82 runs: from 22 s (24 atoms, 12 k-points) to 47 s (40 atoms, 2×2×2 k-mesh) on 4 vCPUs (AMD EPYC), summing to 45 min.", "r²SCAN DFPT permittivity and Born charges with their ground state (8 atoms, 135 k-points, further k-points of its own for the field's response): 54 s on 16 vCPUs (AMD EPYC).", "phono3py and FourPhonon, phonon Boltzmann transport with three-phonon scattering and randomly sampled four-phonon processes, after a fit of force constants to given forces (8 atoms, 1,350 three-phonon q-points): 5.9 min on 16 vCPUs (Intel Xeon).", "Together these used 11 vCPU-hours."]}}